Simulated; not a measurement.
{"material": "amorphous Pd₄₀Cu₃₀P₂₀Ni₁₀", "nominal_atomic_percent": {"Cu": 30.0, "Ni": 10.0, "P": 20.0, "Pd": 40.0}, "how_its_cells_were_made": "The learned potential PET-MAD-S 1.6 cooled 6 melts of about 100 atoms (starting temperature 1500 to 1600 K) at 16 to 18 K/ps, with its pressure corrected to DFT's, to 45% of their starting temperature, and then to 300 K in a few ps. VASP, in r²SCAN at one k-point, without spin, then relaxed each glass's atoms and volume at 0 K. So fast a quench leaves more disorder than a real glass has, and the composition may really crystallise or unmix.", "cells": 6, "density": {"method": "The volume that VASP's r²SCAN gave after the learned potential's quench.", "known_error": "Against 31 measured amorphous metals it was 3% high on average, and its root-mean-square error in a change was 9%.", "g_per_cm3": 9.11}, "resistivity": {"method": "Calculated by the Kubo–Greenwood formula, in r²SCAN without spin, by our plane-wave PAW DFT code, at 500 eV on a shifted 3×3×3 mesh. The formula's delta function is broadened to a half-width of 0.1 eV at 1/e of its height. The cells' conductivities are averaged over the axes and then over the cells. The structure is VASP's relaxed one, with no thermal motion, so the temperature enters only by the Fermi function. Spin–orbit coupling, localisation beyond the cell, and a real sample's impurities, voids and surfaces are left out.", "known_error": "It narrowly missed our bar on 93 measured amorphous metals with under 40% of Mn, Fe and Co. It was about 10% low on average, and the root-mean-square error of the logarithm was 26% (32% among films), against 53% for one constant. By a split made afterwards, the 71 that are based on transition metals give 21% against 28%, with 83% of clearly different pairs in the right order, where our bar is 85%. All ten that measure over 300 µΩ cm came out at 0.4 to 0.7 of that. Only one of the 93 held nitrogen, and none was a boride or phosphide of an early transition metal.", "numerical_tests": "In tests on other cells, a 4×4×4 mesh moved seven resistivities by −2 to +7%. In PBEsol, 200 atoms moved three glasses' by about 1%, and raised a better conductor's by 19%. Our own sum on VASP's matrix elements agreed within 3% in three cells, in r²SCAN and PBEsol.", "cautions": ["Some of these results are doubtful; see the notes after them."], "at_300_k_microohm_cm": 157.0, "its_standard_error_over_the_cells": 6.0, "by_cell_microohm_cm": {"1": 135.0, "2": 169.0, "3": 161.0, "4": 160.0, "5": 146.0, "6": 179.0}, "at_other_broadenings_microohm_cm": {"0.05 eV": 176.0, "0.2 eV": 155.0, "0.4 eV": 158.0}, "notes_on_the_results": {"cautions": ["In cells 1, 5 and 6, the program found no broadening at which the conductivity is level at 300 K.", "Among the checked alloys that were calculated at 100 to 200 µΩ cm, one constant did as well as this method (22%), so a small difference from another such alloy may not be real."]}}, "thermal_conductivity": {"method": "The electrons' part is from the same Kubo–Greenwood sums, in r²SCAN without spin, by our plane-wave PAW DFT code. The vibrations' part is by the harmonic theory of Allen and Feldman, in r²SCAN without spin, by our plane-wave PAW DFT code. That relaxed the atoms of cells 1 and 2 again, and found the force constants by perturbation theory, at 500 eV and Γ with the levels smeared by 0.2 eV. They were interpolated to 4×4×4 wavevectors, and the theory's delta function was given a standard deviation of 0.5 meV. The structure is frozen at every temperature. Anharmonicity and the long free paths of sound waves are left out.", "known_error": "It failed our check on 17 totals from laboratories, with a root-mean-square error of the logarithm of 44%, against 42% for a guess from one resistivity for all. Without one paper's three Fe–Sn films, whose values are indirect, those are 27 and 39%. By a split made afterwards, the seven non-magnetic ones, all bulk glasses of Zr or Pd, give 9 and 15%, but are too few to judge by. The electrons' part has the resistivity's error. In five non-magnetic glasses the vibrations' part was 0.4 to 0.8 of what the measured total leaves after the Wiedemann–Franz law. Only room temperature was compared.", "total_at_300_k_w_per_m_k": 5.18, "electrons_part_at_300_k_w_per_m_k": 4.61, "their_lorenz_number_v2_per_k2": 2.41e-08, "vibrations_part_at_300_k_w_per_m_k": 0.57, "total_by_temperature_w_per_m_k": {"100 K": 2.02, "150 K": 2.85, "200 K": 3.64, "250 K": 4.41, "300 K": 5.18, "400 K": 6.74, "500 K": 8.35, "600 K": 10.0}}, "thermopower": {"method": "The same Kubo–Greenwood sums, in r²SCAN without spin, by our plane-wave PAW DFT code.", "known_error": "It isn't converged in the mesh or the broadening, and halving or doubling that flipped its sign in about a third of 270 alloys. In three papers' nine glasses, eight of them based on Ca or Ga, its sign was right, and its root-mean-square error was 4 µV/K, against 6 for guessing zero. It didn't follow their changes with composition.", "at_300_k_microvolt_per_k": 5.5, "its_standard_error_over_the_cells": 1.0, "at_other_broadenings_microvolt_per_k": {"0.05 eV": 6.5, "0.2 eV": 2.7}}, "density_of_states": {"method": "Our sums over the same levels, in r²SCAN without spin, by our plane-wave PAW DFT code, each broadened by exp(−x²/s²) with s = 0.15 eV, and counting both spins.", "known_error": "It wasn't checked against measurements. A measured Sommerfeld coefficient is larger than the bare one, by the electrons' coupling to vibrations and spins.", "at_the_fermi_level_per_ev_and_atom": 0.37, "bare_sommerfeld_coefficient_mj_per_k2_and_mole_of_atoms": 0.88, "by_depth_below_the_fermi_level_per_ev_and_atom": {"0.5 eV": 0.51, "1 eV": 0.92, "1.5 eV": 1.7, "2 eV": 2.07, "2.5 eV": 2.11, "3 eV": 2.03, "3.5 eV": 1.9, "4 eV": 1.76, "4.5 eV": 1.48, "5 eV": 0.66, "5.5 eV": 0.46, "6 eV": 0.61, "6.5 eV": 0.52, "7 eV": 0.46, "7.5 eV": 0.37, "8 eV": 0.04}}, "thermodynamics": {"method": "Our harmonic sums over the modes of cells 1 and 2, in r²SCAN without spin, by our plane-wave PAW DFT code, at constant volume and with no part for electrons or spins.", "known_error": "They weren't checked against measurements. They leave out anharmonicity, expansion, the glass transition and the configurational entropy.", "heat_capacity_j_per_g_k": {"100 K": 0.215, "150 K": 0.266, "200 K": 0.293, "250 K": 0.307, "300 K": 0.316, "400 K": 0.325, "500 K": 0.33, "600 K": 0.332}, "vibrational_entropy_at_300_k_j_per_k_and_mole_of_atoms": 35.1, "zero_point_energy_mev_per_atom": 31.6}, "run_times": ["r²SCAN ground state and Kubo–Greenwood sums in our DFT code, 6 runs (100 atoms): 192 to 263 s each on 16 vCPUs (AMD EPYC).", "r²SCAN relaxation, perturbation theory and Allen–Feldman sums in our DFT code, 2 runs (100 atoms): 677 to 1,116 s each on 16 vCPUs (AMD EPYC)."]}